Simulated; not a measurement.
{"formula": "SrIrAl2", "space_group": "R3m", "property": "orbital make-up of the electronic states", "method": {"name": "r²SCAN, with Löwdin's projections of the states", "program": "our DFT code", "known_error": "In our tests on 61 crystals, our DFT code and VASP agreed within 0.05 eV on a centre and 1 point on a share nine times in ten, but another choice of orbitals often changes a share by 10 to 60% of itself, and typically moves a centre by 0.1 eV, or by 0.3 for an early metal's d and 0.7 for a metal's p."}, "notes": ["Our DFT code projects the states on free atoms' orbitals, made orthogonal by Löwdin's method, and our own script averages over energy, so counts and shares are approximate.", "A shell's centre is the mean energy of the middle 80% of its filled states, over all its element's atoms, and its marks are the means around their 10% and 90% points. Its count includes its share of the bonds, so a formally empty shell has one too.", "Energies are from the Fermi level, and states are counted down to −12 eV, or −17 for Al 3p. A shell may have gaps between its marks, so its centre is a mean and needn't be a level. Weight in a distant band can pull a mark far out, and the centre too.", "Densities of states are of both spins, and are converged to about 5%, except beside narrow peaks and in dips. Those at the Fermi level are averaged over about 0.1 eV, so beside a steep edge they take in its tail.", "The rest of the states lies in shells that aren't named, such as most elements' outer s, or in no orbital, as between the atoms. Most metals' empty p shells aren't projected on, so their neighbours' counts and shares take in part of that weight.", "The empty d shell of Sr is projected on for the shares, and not for the counts.", "The d shell of Sr is wide enough to take in part of the neighbours' states, so its weight at the Fermi level can be too high.", "These states are calculated without spin–orbit coupling, which would split Ir 5d."], "values": {"filled_shells": {"Ir 5d": {"electrons_per_atom": 8.4, "centre_eV": -2.71, "lower_mark_eV": -4.6, "upper_mark_eV": -1.4}, "Al 3p": {"electrons_per_atom": 2.4, "centre_eV": -3.08, "lower_mark_eV": -6.7, "upper_mark_eV": -0.5}}, "states_at_the_fermi_level_per_eV_per_atom": 0.38, "mean_states_per_eV_per_atom_in_ranges_from_the_fermi_level": {"−1.5 to 0 eV": 0.5, "−0.3 to 0 eV": 0.44, "0 to 0.3 eV": 0.35, "0 to 1.5 eV": 0.44}, "shares_at_the_fermi_level_percent": {"Al 3p": 44, "Sr 4d": 22, "Ir 5d": 21, "the rest": 13}, "states_at_the_fermi_level_per_eV_per_atom_of_its_element": {"Sr 4d": 0.33, "Ir 5d": 0.32, "Al 3p": 0.33}}, "structure": {"cell": {"a": 4.338, "c": 17.111}, "sites": [["Sr", "3a", 0, 0, 0], ["Ir", "3a", 0, 0, 0.1829], ["Al", "3a", 0, 0, 0.5265], ["Al", "3a", 0, 0, 0.8119]], "relaxed_in": "r²SCAN", "starting_structure": "a calculated one from the Alexandria database"}, "ground_state": {"method": "r²SCAN", "program": "our DFT code", "energy_above_hull_meV_per_atom": 46, "magnetic_order": "none"}, "notes_on_the_results": {"notes": ["Within 1.5 eV of the Fermi level the density of states, per eV and atom and averaged over about 0.1 eV, is highest (0.69) at −1.15 eV. It stays above half of that from −1.53 to +0.08 eV, which reaches beyond those 1.5 eV. Within 1.5 eV of the Fermi level it is lowest (0.24) at +1.40 eV.", "The remaining notes are on the crystal's structure and ground state.", "The crystal lies 46 meV per atom above another structure of this formula, one built by analogy with a form of SrIrIn₂, in space group Cmcm."]}, "run_times": {"this_property": ["Our DFT code, r²SCAN single point with density of states, 2 runs (4 atoms, 10×10×10 k-mesh, 18×18×18 k-mesh for the density of states): 21 to 24 s each on 16 vCPUs (Intel Xeon).", "Of these, the runs added for the analysis of the shells (methods run: r²SCAN) used 6.4 vCPU-minutes.", "Of these, the runs added for the analysis of the Fermi level (methods run: r²SCAN) used 5.6 vCPU-minutes.", "A calculation may also rest on runs that weren't added for it."]}}